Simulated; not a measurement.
{"formula": "LaCo2Zn", "space_group": "Pmma", "property": "Bader charges", "method": {"name": "r²SCAN, with Bader's analysis of the density", "program": "our DFT code", "known_error": "In our tests on over 100 crystals, our DFT code's and VASP's mean charges of an element differed by 0.01 e in the median, and by about 0.3 e at most, in perchlorates, where our DFT code's match a calculation with all the electrons."}, "notes": ["Sites are numbered by element in the order of the structure's list, and are given only where an element's atoms differ by 0.05 e or more.", "A Bader charge is not an oxidation state: in a salt it's usually smaller, and in an alloy it also counts how the atoms share the space.", "Our own script averages the atoms' charges, and gives any maximum of the density on a bond between two like atoms of a non-metal or metalloid to those atoms.", "Electrons between the atoms, as in an electride, count as an atom's unless the density has a maximum there.", "The remaining notes are on the crystal's structure and ground state.", "r²SCAN can give a metal moments that are too large, or that the real one lacks, and can choose the wrong order."], "caution": "The crystal's structure or ground state is in some doubt; see the notes after the results.", "structure": {"cell": {"a": 5.017, "b": 3.978, "c": 7.219}, "sites": [["La", "2e", 0.25, 0, 0.3231], ["Co", "2b", 0, 0.5, 0], ["Co", "2e", 0.25, 0, 0.9276], ["Zn", "2f", 0.25, 0.5, 0.6911]], "relaxed_in": "r²SCAN", "starting_structure": "a calculated one from the Alexandria database"}, "values": {"mean_charges_e": {"La": 1.29, "Co": -0.33, "Zn": -0.63}, "charges_of_unlike_sites_e": {"Co1": -0.29, "Co2": -0.37}, "mean_basin_volumes_Å3": {"La": 22.9, "Co": 14.1, "Zn": 20.9}}, "ground_state": {"method": "r²SCAN", "program": "our DFT code", "energy_above_hull_meV_per_atom": 0, "magnetic_order": "ferromagnetic", "kind_of_order_is_decided_in_this_method": false}, "notes_on_the_results": {"notes": ["The remaining notes are on the crystal's structure and ground state.", "The magnetic order is undecided, since the lowest states are too close to rank with confidence."]}, "run_times": {"this_property": ["Our DFT code, r²SCAN single point with Bader charges (8 atoms, 660 k-points, spin-polarised): 43 s on 16 vCPUs (AMD EPYC)."]}}